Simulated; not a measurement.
{"formula": "Sc5MgSb6", "space_group": "C2/m", "property": "optical response and colour of a metal", "method": {"name": "r²SCAN+rVV10", "program": "dft", "known_error": "In our tests on 21 metals, its reflectance near 633 nm missed the measured one by 4 percentage points in the median, but by 19 to 28 in copper, TiN and AuAl₂, and in an earlier test by 38 in VN."}, "notes": ["The spectrum is that of independent particles, without local fields or spin–orbit coupling. The free electrons' damping isn't calculated, but taken as 0.1 eV. The transitions between bands are smeared by 0.1 eV, and their lifetimes, which would smooth peaks and dips, are left out.", "A reflectance is a flat surface's at normal incidence, and the colour is that of its mirror reflection in daylight. They and ε are means over polarisations. The film is free-standing and has that mean ε, and the sunlight is AM1.5G. The sphere is far smaller than the wavelength, and a value for a range is a mean over photon energy. The dip is the lowest clear local minimum from 390 to 750 nm, and its place is only rough.", "The lowest plasmon is taken as the first energy at which ε₁ rises through zero with an ε₂ under 2, or under 5 if that zero is sharp. The strongest peak of energy loss can lie far higher. Over 8 eV ε₁ often grazes zero, so the plasmon can be many eV wide, and another zero could have counted. Its energy hasn't been tested against measurement."], "structure": {"cell": {"a": 7.2, "b": 12.47, "c": 7.196, "beta": 109.53}, "sites": [["Sc", "2a", 0, 0, 0], ["Sc", "4g", 0, 0.3342, 0], ["Sc", "4h", 0, 0.1671, 0.5], ["Mg", "2d", 0, 0.5, 0.5], ["Sb", "4i", 0.2474, 0, 0.7515], ["Sb", "8j", 0.248, 0.168, 0.249]], "relaxed_in": "r²SCAN+rVV10", "starting_structure": "a calculated one from the Alexandria database"}, "values": {"unscreened_plasma_energy_of_free_electrons_eV": 2.77, "polarisation_of_plasmon_and_onset": "none, as they are those of the mean ε", "lowest_plasmon_eV": 15.44, "interband_onset_eV": null, "reflectance_percent": {"450 nm": 43, "550 nm": 43, "633 nm": 42, "650 nm": 43}, "permittivity_at_633_nm": {"ε1": 7.6, "ε2": 14}, "dip_in_reflectance": {"wavelength_nm": 600, "reflectance_percent": 42}, "interband_ε2": {"0.5 eV": 9.9, "0.75 eV": 20, "1 eV": 7.1, "1.25 eV": 19, "1.5 eV": 16, "2 eV": 14, "3 eV": 14, "5 eV": 7.5}, "colour_CIELAB": {"L*": 71, "a*": -1, "b*": -1, "C*": 1}, "sunlight_absorbed_by_an_opaque_piece_percent": 55, "daylight_through_a_10_nm_film_percent": 30, "width_of_hyperbolic_range_eV": 0.0, "absorption_of_a_small_sphere_in_water_um2_per_um3": {"400 to 700 nm": 13, "700 to 1350 nm": 5.1}, "mean_interband_ε2_from_800_to_2500_nm": 16}, "ground_state": {"method": "r²SCAN+rVV10", "program": "dft", "energy_above_hull_meV_per_atom": 48, "magnetic_order": "none"}, "notes_on_the_results": {"notes": ["The mean ε₁ first rises through zero at 0.46 eV, but with an ε₂ of 14 that is too damped to count as a plasmon. The lowest zero that is sharp, or has little loss, is the plasmon at 15.44 eV.", "Up to 8 eV, the mean ε₂ of the transitions between bands has local peaks of 22 at 0.7 eV and 18 at 1.3 eV. It is already over 1 at 0.3 eV, the lowest energy that is looked at, so no onset is given. A clear window, in which it stays under 1 just above the plasmon, is looked for only where the plasmon lies under 5 eV.", "At 633 nm, depending on the polarisation, the reflectance runs from 41 to 43%, a contrast of 3 points by the unrounded values.", "The absorption of a small sphere of it in water has no strong, clear peak between 0.5 and 5 eV, but rises to 62 μm² per μm³ by 5 eV. The sphere's plasmon needs ε₁ near −3.5 and a small ε₂.", "From 3.55 eV to 3.77 eV, ε₁ is negative for one polarisation and positive for another. But to count as hyperbolic it has to be larger in size than ε₂ in both, and no such range is 0.05 eV wide. Within that stretch it comes nearest at 3.72 eV, where ε is −0.61 + 12i at 9° from c and 0.72 + 13i along b."]}, "run_times": {"this_property": ["r²SCAN+rVV10 single point with independent-particle optics (12 atoms, 6×6×6 k-mesh, 188 bands, k·p interpolation between the k-points): 65 s on 16 vCPUs (AMD EPYC)."]}}